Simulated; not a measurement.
{"formula": "TlPbBiS3", "space_group": "P2_1/m", "property": "orbital make-up of the electronic states", "method": {"name": "r²SCAN+rVV10, with Löwdin's projections of the states", "program": "our DFT code", "known_error": "In our tests on 61 crystals, our DFT code and VASP agreed within 0.05 eV on a centre and 1 point on a share nine times in ten, but another choice of orbitals often changes a share by 10 to 60% of itself, and typically moves a centre by 0.1 eV, or by 0.3 for an early metal's d and 0.7 for a metal's p."}, "notes": ["Our DFT code projects the states on free atoms' orbitals, made orthogonal by Löwdin's method, and our own script averages over energy, so counts and shares are approximate.", "A shell's centre is the mean energy of the middle 80% of its filled states, over all its element's atoms, and its marks are the means around their 10% and 90% points. Its count includes its share of the bonds, so a formally empty shell has one too.", "Energies are from the valence-band top, and states are counted down to −17 eV. A shell may have gaps between its marks, so its centre is a mean and needn't be a level. Weight in a distant band can pull a mark far out, and the centre too.", "The shares of the highest filled and the lowest empty state are means over any states that are degenerate with them. Those within 0.3 eV can differ, since a flatter band nearby can outweigh that state.", "The rest of the states lies in shells that aren't named, such as most elements' outer s, or in no orbital, as between the atoms.", "These states are calculated without spin–orbit coupling, which would split Bi 6p, Pb 6p and Tl 6p, and could mix or swap the make-up of the band edges.", "The remaining notes are on the crystal's structure and ground state.", "The ground state's two gaps alone don't show whether spin–orbit coupling has inverted the bands.", "Without spin–orbit coupling, the gap in r²SCAN+rVV10 of a compound of Pb, Bi or Po can be far wider than the real one, as it is in PbTe and Bi₂Te₃.", "With spin–orbit coupling a gap in r²SCAN+rVV10 is usually too narrow, unless the bands are inverted, so it needn't be nearer the real one than the gap without."], "caution": "The crystal's structure or ground state is in some doubt; see the notes after the results.", "structure": {"cell": {"a": 7.715, "b": 4.123, "c": 10.066, "beta": 93.08}, "sites": [["Tl", "2e", 0.0799, 0.25, 0.1662], ["Pb", "2e", 0.7508, 0.25, 0.5006], ["Bi", "2e", 0.4163, 0.25, 0.8321], ["S", "2e", 0.1171, 0.25, 0.6583], ["S", "2e", 0.4476, 0.25, 0.3278], ["S", "2e", 0.7151, 0.25, 0.0094]], "relaxed_in": "r²SCAN+rVV10", "starting_structure": "a calculated one from the Alexandria database"}, "values": {"filled_shells": {"Tl 6s": {"electrons_per_atom": 1.9, "centre_eV": -4.61, "lower_mark_eV": -6.0, "upper_mark_eV": -1.0}, "Tl 6p": {"electrons_per_atom": 1.0, "centre_eV": null, "lower_mark_eV": null, "upper_mark_eV": -1.4}, "Pb 6s": {"electrons_per_atom": 1.9, "centre_eV": -7.22, "lower_mark_eV": -9.8, "upper_mark_eV": -1.5}, "Pb 6p": {"electrons_per_atom": 1.6, "centre_eV": null, "lower_mark_eV": null, "upper_mark_eV": -1.5}, "Bi 6s": {"electrons_per_atom": 2.0, "centre_eV": -10.31, "lower_mark_eV": -13.9, "upper_mark_eV": -3.1}, "Bi 6p": {"electrons_per_atom": 2.1, "centre_eV": null, "lower_mark_eV": null, "upper_mark_eV": -2.3}, "S 3p": {"electrons_per_atom": 4.7, "centre_eV": -2.61, "lower_mark_eV": -5.5, "upper_mark_eV": -0.9}}, "shares_within_0.3_eV_of_the_valence_band_top_percent": {"S 3p": 65, "Tl 6s": 13, "Pb 6s": 6, "Pb 6p": 4, "Bi 6p": 4, "Bi 6s": 3, "Tl 6p": 1, "the rest": 4}, "shares_within_0.3_eV_of_the_conduction_band_bottom_percent": {"Bi 6p": 26, "Tl 6p": 25, "Pb 6p": 20, "S 3p": 7, "Pb 6s": 1, "Tl 6s": 1, "the rest": 21}, "shares_of_the_highest_filled_state_percent": {"S 3p": 61, "Tl 6s": 10, "Pb 6p": 9, "Bi 6s": 7, "Pb 6s": 6, "Tl 6p": 1, "the rest": 4}, "shares_of_the_lowest_empty_state_percent": {"Bi 6p": 39, "Pb 6p": 20, "Tl 6p": 14, "S 3p": 2, "the rest": 24}}, "ground_state": {"method": "r²SCAN+rVV10", "program": "our DFT code", "energy_above_hull_meV_per_atom": 6, "magnetic_order": "none"}, "notes_on_the_results": {"notes": ["Part of Tl 6p lies far down, among the s bands, which pull its lower mark down to −13.2 eV, and can pull its centre too, which comes out at −5.09 eV, so neither is given as a value.", "Part of Pb 6p lies far down, among the s bands, which pull its lower mark down to −12.8 eV, and can pull its centre too, which comes out at −4.24 eV, so neither is given as a value.", "Part of Bi 6p lies far down, among the s bands, which pull its lower mark down to −12.2 eV, and can pull its centre too, which comes out at −4.62 eV, so neither is given as a value.", "The remaining notes are on the crystal's structure and ground state.", "Learned potentials relaxed some other structures of this formula and put them higher, and DFT didn't calculate them, so one may still be lower."]}, "run_times": {"this_property": ["Our DFT code, r²SCAN+rVV10 single point with density of states (12 atoms, 72 k-points, 672-point k-mesh for the density of states): 21 s on 16 vCPUs (AMD EPYC)."]}}